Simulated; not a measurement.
{"formula": "Ag2Cu2AsO6", "space_group": "C2/m", "property": "plasma frequency and Fermi velocity", "method": {"name": "r²SCAN+U (U = 3 eV on Cu)", "program": "The DFT code and BoltzTraP2 26.3.1", "known_error": "In our tests on 28 metals, its plasma frequencies missed the measured ones by 13% in the median and were mostly too high, most of all in the magnets Fe and FeSn, at 1.7 and 2.6 times the measured."}, "notes": ["BoltzTraP2 interpolated the bands from 617 irreducible k-points. The sums over the Fermi surface are at 300 K, without spin–orbit coupling. The plasma frequency is Drude's, unscreened. All electrons are taken to have one mean free path λ, which isn't calculated. Correlations that make electrons heavier are left out.", "These figures depend on the U, and this method can leave a real Mott insulator metallic.", "These are the figures of the magnetic order that is given, and can change much with that order.", "The remaining notes are on the crystal's structure and ground state.", "r²SCAN+U can choose the wrong magnetic order, or give one to a crystal that really has none."], "caution": "The crystal's structure or ground state is in some doubt; see the notes after the results.", "values": {"plasma_frequency_eV": 1.79, "rms_fermi_velocity_1e5_m_per_s": 1.86, "resistivity_times_mean_free_path_1e-16_ohm_m2": 31.5, "lowest_plasma_frequency_eV": 0.55, "highest_plasma_frequency_eV": 2.84, "resistivity_times_mean_free_path_along_best_axis_1e-16_ohm_m2": 13.4, "resistivity_times_mean_free_path_along_worst_axis_1e-16_ohm_m2": 234}, "structure": {"cell": {"a": 5.343, "b": 8.609, "c": 5.858, "beta": 100.51}, "sites": [["Ag", "4g", 0, 0.1645, 0], ["Cu", "4h", 0, 0.3339, 0.5], ["As", "2c", 0, 0, 0.5], ["O", "4i", 0.2736, 0, 0.3449], ["O", "8j", 0.1575, 0.1567, 0.6893]], "relaxed_in": "r²SCAN+U (U = 3 eV on Cu)", "starting_structure": "a calculated one from the Alexandria database"}, "ground_state": {"method": "r²SCAN+U", "program": "dft", "energy_above_hull_meV_per_atom": 59, "magnetic_order": "antiferromagnetic"}, "notes_on_the_results": {"notes": ["The plasma frequency is 2.84 eV at 2° from [10−1], 1.11 at 7° from [101] and 0.55 along b, with a root mean square of 1.79. On their own k-mesh, these sums have 0.43 states per eV and atom at the Fermi level.", "The resistivity times λ is 13.4 × 10⁻¹⁶ Ω m² along [10−1], 61.9 at 6° from [101] and 234 along b, with a harmonic mean of 31.5.", "The remaining notes are on the crystal's structure and ground state.", "The ground state's Fermi level lies about 0.3 eV below a gap of about 1.2 eV, with 2 holes between them for every 22 atoms.", "The crystal comes out as a metal with its U, which suits insulators: a U favours moments, and an order of charges or orbitals that would open a gap can be missed."]}, "run_times": {"this_property": ["r²SCAN+U single point with band energies, 6 runs (22 atoms, 336 k-points, spin-polarised): from 61 s (bands at 93 k-points) to 2.1 min (bands at 320 k-points) on 16 vCPUs (AMD EPYC), summing to 9.5 min.", "BoltzTraP2, band interpolation and Boltzmann transport, 3 runs (22 atoms, 8 bands): from 4 s (93 irreducible k-points) to 6 s (617 irreducible k-points) on 4 vCPUs (AMD EPYC), summing to 14 s.", "Together these used 2.5 vCPU-hours."]}}